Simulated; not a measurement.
{"formula": "YRh7", "space_group": "Fm-3m", "property": "optical response and colour of a metal", "method": {"name": "r²SCAN", "program": "dft", "known_error": "In our tests on 21 metals, its reflectance near 633 nm missed the measured one by 4 percentage points in the median, but by 19 to 28 in copper, TiN and AuAl₂, and in an earlier test by 38 in VN."}, "notes": ["The spectrum is that of independent particles, without local fields or spin–orbit coupling. The free electrons' damping isn't calculated, but taken as 0.1 eV. The transitions between bands are smeared by 0.1 eV, and their lifetimes, which would smooth peaks and dips, are left out.", "A reflectance is a flat surface's at normal incidence, and the colour is that of its mirror reflection in daylight. They and ε are means over polarisations. The film is free-standing and has that mean ε, and the sunlight is AM1.5G. The sphere is far smaller than the wavelength, and a value for a range is a mean over photon energy.", "The lowest plasmon is taken as the first energy at which ε₁ rises through zero with an ε₂ under 2, or under 5 if that zero is sharp. The strongest peak of energy loss can lie far higher. Over 8 eV ε₁ often grazes zero, so the plasmon can be many eV wide, and another zero could have counted. Its energy hasn't been tested against measurement."], "values": {"unscreened_plasma_energy_of_free_electrons_eV": 6.73, "lowest_plasmon_eV": 10.08, "interband_onset_eV": null, "reflectance_percent": {"450 nm": 70, "550 nm": 76, "633 nm": 79, "650 nm": 79}, "permittivity_at_633_nm": {"ε1": -26, "ε2": 23}, "interband_ε2": {"0.5 eV": 225, "0.75 eV": 104, "1 eV": 72, "1.25 eV": 47, "1.5 eV": 35, "2 eV": 22, "3 eV": 12, "5 eV": 9.0}, "plasmonic_quality_−ε1/ε2_at_633_nm": 1.1, "colour_CIELAB": {"L*": 90, "a*": 1, "b*": 4, "C*": 4}, "sunlight_absorbed_by_an_opaque_piece_percent": 20, "daylight_through_a_10_nm_film_percent": 17, "absorption_of_a_small_sphere_in_water_um2_per_um3": {"400 to 700 nm": 10, "700 to 1350 nm": 1.8}, "mean_interband_ε2_from_800_to_2500_nm": 82}, "structure": {"cell": {"a": 7.792}, "sites": [["Y", "4a", 0, 0, 0], ["Rh", "4b", 0.5, 0.5, 0.5], ["Rh", "24d", 0, 0.25, 0.25]], "relaxed_in": "r²SCAN", "starting_structure": "a calculated one from the Alexandria database"}, "ground_state": {"method": "r²SCAN", "program": "dft", "energy_above_hull_meV_per_atom": 47, "magnetic_order": "none"}, "notes_on_the_results": {"notes": ["With the transitions between bands, the lowest plasmon lies at 10.08 eV, where the mean ε₁ rises through zero and ε₂, with the free electrons' part, is 1.5.", "Up to 8 eV, the mean ε₂ of the transitions between bands has a local peak of 9.3 at 5.3 eV. It is already over 1 at 0.3 eV, the lowest energy that is looked at, so no onset is given. A clear window, in which it stays under 1 just above the plasmon, is looked for only where the plasmon lies under 5 eV.", "Between 0.5 and 5 eV, a small sphere of it in water absorbs with its most prominent peak at 4.16 eV, where its cross-section for each volume is 71 μm² per μm³ and ε is −3.0 + 6.2i. The sphere's plasmon needs ε₁ near −3.5 and a small ε₂."]}, "run_times": {"this_property": ["r²SCAN single point with independent-particle optics (8 atoms, 8×8×8 k-mesh, 145 bands, k·p interpolation between the k-points): 66 s on 4 vCPUs (AMD EPYC)."]}}